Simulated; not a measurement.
{"formula": "RbCrPuO6", "space_group": "P2_1", "property": "orbital make-up of the electronic states", "method": {"name": "r²SCAN+U (U = 1 eV on Cr and 1 eV on Pu), with Löwdin's projections of the states", "program": "dft", "known_error": "We haven't tested it with a U on an f shell, and without a U another choice of orbitals often changes a share by 10 to 60% of itself, and typically moves a centre by 0.1 eV, or by 0.3 for an early metal's d and 0.7 for a metal's p."}, "notes": ["The DFT code projects the states on free atoms' orbitals, made orthogonal by Löwdin's method, and our own script averages over energy, so counts and shares are approximate.", "A shell's centre is the mean energy of the middle 80% of its filled states, over all its element's atoms, and its marks are the means around their 10% and 90% points. Its count includes its share of the bonds, so a formally empty shell has one too.", "What a shell has below the lowest energy that is counted, as in the 2s bands of N, O and F, is left out, so its count can be short.", "Energies are from the valence-band top, and states are counted down to −12 eV, or −17 for Rb 4p. A shell may have gaps between its marks, so its centre is a mean and needn't be a level. Weight in a distant band can pull a mark far out, and the centre too.", "The U lowers the filled states of the shell that it acts on and raises the empty ones, so these figures depend on its size.", "In reality the 5f states of Pu are much changed by spin–orbit coupling and by correlation, which are left out, so their figures are only a rough guide.", "The shares of the highest filled and the lowest empty state are means over any states that are degenerate with them. Those within 0.3 eV can differ, since a flatter band nearby can outweigh that state.", "The rest of the states lies in shells that aren't named, such as most elements' outer s, or in no orbital, as between the atoms. Most metals' empty p shells aren't projected on, so their neighbours' counts and shares take in part of that weight.", "The d shell of Pu is wide enough to take in part of the neighbours' states, so its weight in the filled states can be too high.", "These states are calculated without spin–orbit coupling, which would split Rb 4p.", "The remaining notes are on the crystal's structure and ground state.", "With spin–orbit coupling a gap in r²SCAN+U is usually too narrow, so it needn't be nearer the real one than the gap without.", "r²SCAN+U can choose the wrong magnetic order, or give one to a crystal that really has none."], "caution": "The crystal's structure or ground state is in some doubt; see the notes after the results.", "structure": {"cell": {"a": 6.462, "b": 11.723, "c": 9.003, "beta": 98.44}, "sites": [["Rb", "2a", 0.0187, 0, 0.358], ["Rb", "2a", 0.0358, 0.557, 0.1543], ["Cr", "2a", 0.466, 0.1052, 0.6276], ["Cr", "2a", 0.4861, 0.5557, 0.8493], ["Pu", "2a", 0.4189, 0.3039, 0.9401], ["Pu", "2a", 0.4724, 0.8294, 0.6542], ["O", "2a", 0.1794, 0.2908, 0.8126], ["O", "2a", 0.2525, 0.8201, 0.511], ["O", "2a", 0.2906, 0.0197, 0.6823], ["O", "2a", 0.3017, 0.3375, 0.1984], ["O", "2a", 0.3154, 0.5045, 0.9508], ["O", "2a", 0.3259, 0.1248, 0.0444], ["O", "2a", 0.3437, 0.8202, 0.9249], ["O", "2a", 0.3594, 0.1878, 0.489], ["O", "2a", 0.3651, 0.5147, 0.4263], ["O", "2a", 0.3672, 0.6392, 0.7188], ["O", "2a", 0.4207, 0.9422, 0.2226], ["O", "2a", 0.4216, 0.6808, 0.2291]], "relaxed_in": "r²SCAN+U (U = 1 eV on Cr and 1 eV on Pu)", "starting_structure": "a calculated one from the Alexandria database"}, "values": {"filled_shells": {"Rb 4p": {"electrons_per_atom": 6.0, "centre_eV": -9.39, "lower_mark_eV": -9.7, "upper_mark_eV": -9.2}, "Cr 3d": {"electrons_per_atom": 3.9, "centre_eV": -4.78, "lower_mark_eV": -5.2, "upper_mark_eV": -3.9}, "Pu 6d": {"electrons_per_atom": 1.4, "centre_eV": -3.76, "lower_mark_eV": -5.1, "upper_mark_eV": -2.4}, "Pu 5f": {"electrons_per_atom": 5.0, "centre_eV": -0.99, "lower_mark_eV": -3.0, "upper_mark_eV": 0.0}, "O 2p": {"electrons_per_atom": 4.5, "centre_eV": -3.09, "lower_mark_eV": -4.9, "upper_mark_eV": -1.6}}, "shares_within_0.3_eV_of_the_valence_band_top_percent": {"Pu 5f": 92, "O 2p": 5, "Cr 3d": 1, "the rest": 1}, "shares_within_0.3_eV_of_the_conduction_band_bottom_percent": {"Cr 3d": 53, "O 2p": 36, "Pu 5f": 4, "Pu 6d": 2, "the rest": 6}, "shares_of_the_highest_filled_state_percent": {"Pu 5f": 92, "O 2p": 6, "Cr 3d": 1, "the rest": 1}, "shares_of_the_lowest_empty_state_percent": {"Cr 3d": 55, "O 2p": 32, "Pu 5f": 4, "Pu 6d": 2, "the rest": 8}}, "ground_state": {"method": "r²SCAN+U", "program": "dft", "energy_above_hull_meV_per_atom": 41, "magnetic_order": "antiferromagnetic", "kind_of_order_is_decided_in_this_method": false}, "notes_on_the_results": {"notes": ["The highest energy at which Rb 4p holds most of the states is −9.15 eV, and the next band begins 3.75 eV above that.", "The remaining notes are on the crystal's structure and ground state.", "The crystal's relaxation began in space group C2 with 9 atoms in the primitive cell, and didn't keep that symmetry.", "The ground state's moments on plutonium are the spins alone, without the orbital moments that spin–orbit coupling brings. The real moments on plutonium, and their order, may be quite different, or they may vanish.", "Against the structure on which the magnetic orders were first compared, the lowest one's relaxation strains the crystal by up to 22.7% and shifts atoms by up to 1.43 Å.", "The electrons with a U may settle in several states, and this is the lowest that a search found in this cell. An order of f orbitals can distort a crystal far more here than it really does.", "The ground state's band edges weren't searched for again with spin–orbit coupling, so its gap with that may be too wide."]}, "run_times": {"this_property": ["r²SCAN+U single point with density of states (36 atoms, 36 k-points, 315-point k-mesh for the density of states, spin-polarised): 37 min on 16 vCPUs (Intel Xeon)."]}}